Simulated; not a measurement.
{"formula": "Ca3Si2O7", "space_group": "P2_1/c", "property": "Seebeck coefficient against doping and temperature", "of": {"carriers": "holes"}, "method": {"name": "Boltzmann equation at a constant relaxation time, on r²SCAN's bands with spin–orbit coupling", "program": "The DFT code and BoltzTraP2 26.3.1", "known_error": "In our only tests with gaps over 1 eV in r²SCAN, on three oxides and TiCoSb, whose gaps reach 2.2 eV, it fell short of all 14 measured coefficients, typically by a third. Our checks add no k-points between the lines that a note describes, so a value can occasionally be off by several times what they show, above all where many bands cross near an edge, as in a supercell."}, "notes": ["Each mass is that of one parabolic band with as many holes and the same conductivity or Seebeck coefficient.", "The values without an axis are for grains of all orientations side by side. In so low a symmetry the axes are the conductivity's principal ones, which are found anew at each doping and temperature.", "While one sign of carrier conducts, the coefficient depends on how the relaxation time changes with energy, and not on its length. The second set of values has scattering in proportion to the density of states, which in doped crystals missed measurements by more, nearly always falling short, and sometimes had the wrong sign.", "Doping only moves the Fermi level in the static crystal's bands, which is crude at 10²¹ per cm³. Phonon drag and polarons are left out, and whether the crystal can be so doped or so heated isn't calculated.", "The remaining notes are on the crystal's structure and ground state.", "The gap in r²SCAN is typically 20 to 30% too narrow, by our tests."], "caution": "Some of these results are doubtful; see the notes after them.", "structure": {"cell": {"a": 7.858, "b": 8.89, "c": 10.559, "beta": 119.5}, "sites": [["Ca", "4e", 0.2094, 0.0751, 0.1684], ["Ca", "4e", 0.2849, 0.093, 0.8412], ["Ca", "4e", 0.2896, 0.5587, 0.0089], ["Si", "4e", 0.016, 0.2155, 0.4102], ["Si", "4e", 0.4325, 0.734, 0.296], ["O", "4e", 0.0266, 0.1036, 0.9015], ["O", "4e", 0.0671, 0.1629, 0.5729], ["O", "4e", 0.1567, 0.1415, 0.3568], ["O", "4e", 0.21, 0.6543, 0.2029], ["O", "4e", 0.4214, 0.602, 0.8571], ["O", "4e", 0.451, 0.1021, 0.089], ["O", "4e", 0.4924, 0.2392, 0.3217]], "relaxed_in": "r²SCAN", "starting_structure": "a measured one from the Crystallography Open Database"}, "values": {"net_doping_per_cm3": [1e+18, 1e+19, 1e+20, 1e+21], "seebeck_coefficient_microvolt_per_K": {"300 K": [649, 451, 257, 85], "600 K": [731, 533, 336, 146], "900 K": [783, 584, 386, 193]}, "seebeck_coefficient_with_scattering_by_density_of_states_microvolt_per_K": {"300 K": [596, 398, 204, 31], "600 K": [677, 479, 281, 89], "900 K": [730, 532, 334, 137]}, "seebeck_coefficient_by_axis_microvolt_per_K": {"best conducting": {"300 K": [650, 452, 257, 80], "600 K": [727, 529, 332, 140], "900 K": [776, 578, 380, 185]}, "second": {"300 K": [651, 453, 258, 91], "600 K": [731, 533, 335, 144], "900 K": [777, 579, 381, 185]}, "third": {"300 K": [640, 442, 246, 79], "600 K": [750, 552, 356, 181], "900 K": [826, 628, 431, 244]}}, "conductivity_over_relaxation_time_1e18_per_ohm_m_s": {"300 K": [0.0079, 0.079, 0.77, 5.8], "600 K": [0.0047, 0.047, 0.46, 3.7], "900 K": [0.0029, 0.029, 0.28, 2.4]}, "conductivity_over_relaxation_time_by_axis_1e18_per_ohm_m_s": {"best conducting": {"300 K": [0.011, 0.11, 1.1, 8.3], "600 K": [0.0066, 0.066, 0.64, 5.1], "900 K": [0.0039, 0.039, 0.39, 3.3]}, "second": {"300 K": [0.01, 0.1, 0.97, 7.5], "600 K": [0.0061, 0.061, 0.59, 4.8], "900 K": [0.0037, 0.036, 0.36, 3.1]}, "third": {"300 K": [0.0025, 0.024, 0.24, 1.6], "600 K": [0.0015, 0.015, 0.14, 1.2], "900 K": [0.001, 0.01, 0.1, 0.93]}}, "fermi_level_below_the_valence_band_top_eV": {"300 K": [-0.13, -0.07, -0.01, 0.08], "600 K": [-0.34, -0.22, -0.1, 0.04], "900 K": [-0.57, -0.39, -0.21, -0.02]}, "conductivity_mass_in_electron_masses": {"300 K": [3.6, 3.6, 3.7, 4.9], "600 K": [6.0, 6.0, 6.1, 7.7], "900 K": [9.8, 9.8, 10, 12]}, "seebeck_mass_in_electron_masses": {"300 K": [3.3, 3.3, 3.3, 3.0], "600 K": [3.2, 3.2, 3.1, 2.9], "900 K": [3.1, 3.1, 3.1, 3.0]}, "highest_power_factor_over_relaxation_time_1e10_W_per_m_K2_s": {"300 K": 6.2, "600 K": 8.4, "900 K": 9.0}, "doping_at_that_power_factor_per_cm3": {"300 K": 3e+20, "600 K": 6e+20, "900 K": 1e+21}, "seebeck_coefficient_at_that_power_factor_microvolt_per_K": {"300 K": 168, "600 K": 188, "900 K": 193}, "gap_of_these_bands_eV": 5.09}, "ground_state": {"method": "r²SCAN", "program": "dft", "energy_above_hull_meV_per_atom": 5, "magnetic_order": "none"}, "notes_on_the_results": {"notes": ["The bands have a gap of 5.09 eV, against a gap of 5.09 eV without spin–orbit coupling.", "Within 0.3 eV of their top, the valence bands have maxima at Γ (one valley), at the zone-boundary point k = (0.5, 0, 0) (one valley, 0.09 eV lower), at the zone-boundary point k = (0, 0.5, 0.5) (one valley, 0.16 eV lower), at the zone-boundary point k = (0, 0.5, 0.5) (one valley, 0.21 eV lower) and further off at other points. Here k is in the reciprocal axes of the conventional cell. Valleys with a barrier of under 15 meV between them count as one. Where two bands cross, the interpolation can make the crossing look like a valley.", "The sums count the calculated bands' states within 1.2 eV of the band edges, with BoltzTraP2's limit on the Fermi function's argument (fd._FD_XMAX) set to 60. For the second set, our script finds the mean squared velocity at each energy in bins of 0.005 meV, on up to eight randomly shifted k-meshes.", "BoltzTraP2 interpolated the bands from 609 k-points that symmetry leaves distinct, and misses further points near the edges by about 2 meV. The crystal's lattice planes lie up to 9.2 Å apart, so each k-point near a band edge was put on a line of 16 across the zone, at right angles to those planes. As a check, the sums were repeated with lines of half as many, and with a Fourier series that is smoother from one line to the next, each time with other random shifts. That changes the given tables of Seebeck coefficients and conductivities by 3% or less, with a coefficient's size taken as at least 86 μV/K and at most 500.", "The highest power factor is sought among the dopings of 10¹⁷ to 10²¹ per cm³ that give the coefficient the carriers' own sign, and leave the Fermi level within 0.5 eV of the gap. At 900 K it is still rising at one of those limits."]}, "run_times": {"this_property": ["r²SCAN+SOC single point with band energies, 7 runs (48 atoms, 16 k-points): from 72 s (bands at 22 k-points) to 11 min (bands at 127 k-points) on 16 vCPUs, summing to 41 min.", "BoltzTraP2, band interpolation and Boltzmann transport, 3 runs (48 atoms, 31 bands): from 38 s (307 irreducible k-points) to 43 s (609 irreducible k-points) on 4 vCPUs (Intel Xeon), summing to 2.0 min.", "BoltzTraP2, band interpolation and search for valleys (48 atoms, 31 bands, 104 irreducible k-points): 3 s on 4 vCPUs (AMD EPYC).", "Together these used 11 vCPU-hours."]}}